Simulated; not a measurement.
{"material": "Ru(0001) on ZrO₂(001) (baddeleyite structure)", "family": "metal films on oxides and halides", "design": {"metal": "Ru(0001)", "substrate": "ZrO2(001)"}, "interface": "Ru(0001) on ZrO₂(001) (baddeleyite structure)", "metal_structure": "hcp", "model": "A clean film on a clean face, at 0 K. It is strained to a common cell with at least six of its atoms to a layer, and never to a smaller one or a multiple of that, even where the two lattices match, so it usually meets the face at many different sites. The work of adhesion is the work to part them, or twice the metal's surface energy if that is less. The contact angle follows from it by the Young–Dupré equation.", "method": "r²SCAN+rVV10 with PAW at 450 eV, in the DFT code. The learned potential PET-MAD searched for the face's reconstruction and the film's placing, and DFT relaxed the lowest that it found, with the ceramic's lower half held and the film's outer layers rigid. There is no dipole correction. Each material's crystal and surface energy, and an insulator's band edges, were calculated once beforehand, and aren't among this design's timed runs.", "check_against_measurements": {"summary": "The work of adhesion was compared with published wetting, mostly read at second hand (Harding 1970, Ogino 1973, Li 1992, Gladkikh 2015, and others). Nearly all is of liquid drops, whose works were divided by 0.78, the median ratio of the liquids' measured tensions to the calculated surface energies. On 46 pairs, changes were 0.73 J/m² off, against 0.84 for predicting none, but changes of substrate alone were no better than predicting none, and Fe, Co and Ni on silica came out about 1 J/m² too low. So the least change is supported only for a change of metal. A single contact angle, fitted to all pairs, does better, at 0.60. Pairs that reacted in the laboratory were left out, though some are allowed here, such as Ti on MgO. The angle was not scored, and the height and the barrier are unchecked. Three pairs that were found later, on Y₂O₃ and BaTiO₃, were missed by 0.4 to 0.6 J/m², and leave those figures nearly as they are. Only 16 of the listed crystals were compared, so the rest are unchecked, as are films of Sb, Bi and compounds.", "properties": {"work of adhesion": {"bar": "missed, with an error in a change of 0.73 J/m² where at most 0.45 was allowed, and 73% of signs right where 80% were needed", "least_change_taken_as_resolved": "0.8 J/m²"}}, "failed": {"a work of adhesion's change between two substrates": "an error in a change of 0.68 J/m², against a bar of 0.45 and 0.60 for predicting no change"}}, "work_of_adhesion_J_per_m2": 1.67, "work_to_part_J_per_m2": 1.67, "work_to_part_before_sides_relax_J_per_m2": 1.98, "work_to_part_by_PET_MAD_J_per_m2": 1.16, "given_back_as_sides_relax_J_per_m2": {"film": 0.09, "ceramic": 0.22}, "contact_angle_degrees": 119, "metal_surface_energy_J_per_m2": 3.24, "ceramic_surface_energy_mean_of_both_faces_J_per_m2": 1.85, "first_layer_above_highest_ceramic_atom_angstrom": 1.67, "first_layer_to_nearest_ceramic_atom": {"Ru–O": {"least_angstrom": 2.01, "mean_angstrom": 2.47, "film_atoms": 13, "film_atoms_near_the_least": 8, "near_means_within_angstrom": 0.35}, "Ru–Zr": {"least_angstrom": 2.94, "mean_angstrom": 3.18, "film_atoms": 13, "film_atoms_near_the_least": 9, "near_means_within_angstrom": 0.35}}, "in_the_top_angstrom_of_a_cell_of_the_bare_face": "2 O and 1 Zr", "area_angstrom2": 80.5, "film_principal_strains": [0.0436, -0.0567], "angle_as_laid_between_film_shortest_in_plane_bond_and_face_shortest_repeat_degrees": 8.3, "k_mesh": [4, 3, 1], "electron_barrier_with_HSE06_edges_eV": 1.55, "ceramic_HSE06_gap_on_its_mesh_eV": 5.23, "barrier_range_over_the_middle_atoms_eV": 0.45, "barrier_definition": "The bulk's HSE06 conduction edge, lined up on the electrostatic potential at the slab's middle atoms, less the slab's r²SCAN+rVV10 Fermi level. The range is the span of those atoms' line-ups. That span is between single sites of a thin, relaxed slab, and isn't the mean's error. In 173 test designs the innermost atoms alone moved the mean by at most about 0.25 eV.", "bulk_HSE06_and_r2SCAN_edges_seconds_on_16_CPUs": 103, "crystals": ["ZrO₂ is indexed in P21/c, with a = 5.131 Å, b = 5.232 Å, c = 5.290 Å, β = 99.2°, as DFT relaxed it."], "structure_relaxed_by_PET_MAD": {"cell_angstrom": [[5.131, 5.232, 0.0], [-10.261, 5.232, 0.0], [0.0, 0.0, 29.262]], "elements": ["O", "O", "O", "O", "O", "O", "Zr", "Zr", "Zr", "Zr", "Zr", "Zr", "O", "O", "O", "O", "O", "O", "O", "O", "O", "O", "O", "O", "Zr", "Zr", "Zr", "Zr", "Zr", "Zr", "O", "O", "O", "O", "O", "O", "O", "O", "O", "O", "O", "O", "Zr", "Zr", "Zr", "Zr", "Zr", "Zr", "O", "O", "O", "O", "O", "O", "O", "O", "O", "O", "O", "O", "Zr", "Zr", "Zr", "Zr", "Zr", "Zr", "O", "O", "O", "O", "O", "O", "Ru", "Ru", "Ru", "Ru", "Ru", "Ru", "Ru", "Ru", "Ru", "Ru", "Ru", "Ru", "Ru", "Ru", "Ru", "Ru", "Ru", "Ru", "Ru", "Ru", "Ru", "Ru", "Ru", "Ru", "Ru", "Ru", "Ru", "Ru", "Ru", "Ru", "Ru", "Ru", "Ru", "Ru", "Ru", "Ru", "Ru", "Ru", "Ru", "Ru", "Ru", "Ru", "Ru", "Ru", "Ru", "Ru", "Ru", "Ru", "Ru", "Ru", "Ru", "Ru"], "positions_angstrom": [[-3.629, 6.755, 5.5], [-8.759, 6.755, 5.5], [1.502, 6.755, 5.5], [-6.431, 4.196, 5.853], [3.831, 4.196, 5.853], [-1.3, 4.196, 5.853], [-4.851, 5.473, 6.418], [-9.981, 5.473, 6.418], [0.28, 5.473, 6.418], [-2.474, 8.018, 6.655], [2.656, 2.786, 6.655], [-2.474, 2.786, 6.655], [-0.965, 6.784, 7.164], [-6.096, 6.784, 7.164], [-0.965, 1.551, 7.164], [-4.058, 9.145, 7.59], [1.073, 3.913, 7.59], [-4.058, 3.913, 7.59], [-3.7, 6.456, 8.071], [-8.831, 6.456, 8.071], [1.43, 6.456, 8.071], [-6.849, 3.55, 8.598], [3.413, 3.55, 8.598], [-1.718, 3.55, 8.598], [-0.045, 7.626, 9.004], [-5.176, 7.626, 9.004], [-0.045, 2.394, 9.004], [-8.047, 4.996, 9.369], [2.214, 4.996, 9.369], [-2.917, 4.996, 9.369], [-1.259, 6.177, 9.763], [-6.39, 6.177, 9.763], [-1.259, 0.945, 9.763], [-4.507, 9.114, 10.402], [0.624, 3.881, 10.402], [-4.507, 3.881, 10.402], [-4.047, 6.564, 10.747], [1.09, 1.329, 10.738], [1.079, 6.562, 10.748], [-7.259, 4.278, 11.273], [3.004, 4.267, 11.258], [-2.146, 4.279, 11.274], [-0.493, 5.453, 11.658], [-5.625, 5.472, 11.671], [4.651, 5.452, 11.648], [-3.349, 8.084, 12.035], [1.767, 2.856, 12.04], [-3.383, 2.857, 12.047], [-1.693, 6.88, 12.516], [-6.812, 6.893, 12.514], [-1.692, 1.652, 12.466], [-4.826, 9.225, 12.946], [0.266, 4.007, 12.969], [-4.899, 4.005, 13.029], [-4.421, 6.599, 13.508], [0.712, 1.367, 13.49], [0.673, 6.59, 13.506], [-2.457, 8.891, 13.952], [2.635, 3.668, 13.89], [-2.533, 3.605, 13.904], [-0.946, 7.623, 14.398], [-5.983, 7.811, 14.343], [-0.946, 2.42, 14.341], [-8.694, 5.147, 14.696], [1.44, 5.057, 14.672], [-3.702, 5.038, 14.671], [-1.977, 6.033, 15.172], [-7.028, 6.352, 15.273], [3.098, 6.196, 15.19], [-4.976, 3.692, 15.677], [-5.199, 9.413, 15.364], [-0.005, 3.83, 15.447], [4.541, 8.768, 17.367], [3.235, 6.31, 17.274], [7.198, 9.104, 17.446], [2.959, 10.838, 17.253], [1.675, 8.334, 17.373], [5.653, 11.179, 17.424], [0.167, 10.374, 17.351], [-1.038, 7.993, 17.416], [-1.548, 12.298, 17.281], [-2.682, 9.918, 17.47], [1.302, 12.765, 17.39], [-4.227, 11.942, 17.421], [-5.377, 9.524, 17.361], [4.32, 10.265, 19.454], [3.172, 7.848, 19.395], [7.161, 10.69, 19.469], [2.791, 12.287, 19.425], [1.625, 9.894, 19.416], [0.423, 7.458, 19.502], [-0.008, 11.88, 19.417], [-1.146, 9.483, 19.535], [-1.539, 13.886, 19.438], [-2.73, 11.5, 19.509], [-3.958, 9.063, 19.477], [5.906, 8.262, 19.503], [-5.552, 11.071, 19.428], [4.481, 8.764, 21.634], [3.297, 6.349, 21.634], [7.244, 9.166, 21.634], [2.902, 10.776, 21.634], [1.718, 8.361, 21.634], [5.665, 11.178, 21.634], [0.14, 10.374, 21.634], [-1.044, 7.958, 21.634], [-1.439, 12.386, 21.634], [-2.623, 9.971, 21.634], [1.324, 12.788, 21.634], [-4.202, 11.983, 21.634], [-5.386, 9.568, 21.634], [4.349, 10.239, 23.762], [3.165, 7.824, 23.762], [7.112, 10.642, 23.762], [2.771, 12.252, 23.762], [1.587, 9.837, 23.762], [0.403, 7.422, 23.762], [0.008, 11.849, 23.762], [-1.176, 9.434, 23.762], [-1.571, 13.862, 23.762], [-2.755, 11.447, 23.762], [-3.939, 9.032, 23.762], [5.928, 8.227, 23.762], [-5.517, 11.044, 23.762]]}, "structure_relaxed_by_DFT": {"cell_angstrom": [[5.131, 5.232, 0.0], [-10.261, 5.232, 0.0], [0.0, 0.0, 29.262]], "elements": ["O", "O", "O", "O", "O", "O", "Zr", "Zr", "Zr", "Zr", "Zr", "Zr", "O", "O", "O", "O", "O", "O", "O", "O", "O", "O", "O", "O", "Zr", "Zr", "Zr", "Zr", "Zr", "Zr", "O", "O", "O", "O", "O", "O", "O", "O", "O", "O", "O", "O", "Zr", "Zr", "Zr", "Zr", "Zr", "Zr", "O", "O", "O", "O", "O", "O", "O", "O", "O", "O", "O", "O", "Zr", "Zr", "Zr", "Zr", "Zr", "Zr", "O", "O", "O", "O", "O", "O", "Ru", "Ru", "Ru", "Ru", "Ru", "Ru", "Ru", "Ru", "Ru", "Ru", "Ru", "Ru", "Ru", "Ru", "Ru", "Ru", "Ru", "Ru", "Ru", "Ru", "Ru", "Ru", "Ru", "Ru", "Ru", "Ru", "Ru", "Ru", "Ru", "Ru", "Ru", "Ru", "Ru", "Ru", "Ru", "Ru", "Ru", "Ru", "Ru", "Ru", "Ru", "Ru", "Ru", "Ru", "Ru", "Ru", "Ru", "Ru", "Ru", "Ru", "Ru", "Ru"], "positions_angstrom": [[-3.629, 6.755, 5.5], [-8.759, 6.755, 5.5], [1.502, 6.755, 5.5], [-6.431, 4.196, 5.853], [3.831, 4.196, 5.853], [-1.3, 4.196, 5.853], [-4.851, 5.473, 6.418], [-9.981, 5.473, 6.418], [0.28, 5.473, 6.418], [-2.474, 8.018, 6.655], [2.656, 2.786, 6.655], [-2.474, 2.786, 6.655], [-0.965, 6.784, 7.164], [-6.096, 6.784, 7.164], [-0.965, 1.551, 7.164], [-4.058, 9.145, 7.59], [1.073, 3.913, 7.59], [-4.058, 3.913, 7.59], [-3.7, 6.456, 8.071], [-8.831, 6.456, 8.071], [1.43, 6.456, 8.071], [-6.849, 3.55, 8.598], [3.413, 3.55, 8.598], [-1.718, 3.55, 8.598], [-0.045, 7.626, 9.004], [-5.176, 7.626, 9.004], [-0.045, 2.394, 9.004], [-8.047, 4.996, 9.369], [2.214, 4.996, 9.369], [-2.917, 4.996, 9.369], [-1.259, 6.177, 9.763], [-6.39, 6.177, 9.763], [-1.259, 0.945, 9.763], [-4.507, 9.114, 10.402], [0.624, 3.881, 10.402], [-4.507, 3.881, 10.402], [-4.053, 6.568, 10.716], [1.082, 1.332, 10.708], [1.073, 6.564, 10.716], [-7.258, 4.274, 11.252], [3.004, 4.264, 11.244], [-2.149, 4.277, 11.258], [-0.496, 5.456, 11.666], [-5.626, 5.472, 11.676], [4.65, 5.452, 11.656], [-3.35, 8.081, 12.04], [1.76, 2.855, 12.042], [-3.384, 2.849, 12.05], [-1.712, 6.87, 12.487], [-6.842, 6.875, 12.477], [-1.718, 1.639, 12.435], [-4.838, 9.229, 12.932], [0.253, 4.008, 12.942], [-4.91, 4.007, 13.014], [-4.44, 6.596, 13.453], [0.684, 1.356, 13.436], [0.658, 6.589, 13.454], [-2.461, 8.88, 13.923], [2.614, 3.647, 13.889], [-2.545, 3.59, 13.893], [-0.947, 7.631, 14.391], [-6.01, 7.79, 14.329], [-0.957, 2.405, 14.327], [-8.707, 5.141, 14.653], [1.411, 5.061, 14.644], [-3.709, 5.041, 14.629], [-2.025, 6.052, 15.115], [-7.015, 6.286, 15.232], [3.084, 6.176, 15.166], [-4.943, 3.688, 15.667], [-5.15, 9.317, 15.37], [-0.046, 3.828, 15.4], [4.574, 8.786, 17.344], [3.273, 6.321, 17.258], [7.234, 9.119, 17.4], [2.986, 10.84, 17.223], [1.675, 8.341, 17.334], [5.689, 11.184, 17.376], [0.186, 10.417, 17.325], [-0.986, 8.007, 17.374], [-1.527, 12.312, 17.241], [-2.648, 9.94, 17.405], [1.349, 12.79, 17.352], [-4.198, 11.944, 17.362], [-5.362, 9.542, 17.361], [4.38, 10.292, 19.416], [3.189, 7.863, 19.365], [7.15, 10.685, 19.42], [2.815, 12.295, 19.371], [1.637, 9.894, 19.374], [0.449, 7.458, 19.457], [0.043, 11.902, 19.387], [-1.123, 9.493, 19.486], [-1.539, 13.893, 19.419], [-2.731, 11.495, 19.457], [-3.89, 9.078, 19.412], [5.962, 8.267, 19.444], [-5.492, 11.097, 19.4], [4.497, 8.768, 21.55], [3.313, 6.353, 21.55], [7.259, 9.17, 21.55], [2.918, 10.78, 21.55], [1.734, 8.365, 21.55], [5.681, 11.182, 21.55], [0.155, 10.378, 21.55], [-1.029, 7.962, 21.55], [-1.423, 12.39, 21.55], [-2.607, 9.975, 21.55], [1.339, 12.792, 21.55], [-4.186, 11.987, 21.55], [-5.37, 9.572, 21.55], [4.365, 10.243, 23.678], [3.181, 7.828, 23.678], [7.128, 10.646, 23.678], [2.786, 12.256, 23.678], [1.602, 9.841, 23.678], [0.418, 7.426, 23.678], [0.024, 11.853, 23.678], [-1.16, 9.438, 23.678], [-1.555, 13.866, 23.678], [-2.739, 11.451, 23.678], [-3.923, 9.036, 23.678], [5.944, 8.231, 23.678], [-5.502, 11.048, 23.678]]}, "run_times": ["search of a film's placings with PET-MAD (124 atoms): 95 s on 16 vCPUs (AMD EPYC).", "r²SCAN+rVV10 relaxation of a slab, 5 runs (52 to 124 atoms): 65 to 426 s each on 16 vCPUs (AMD EPYC).", "r²SCAN+rVV10 levels of a slab (124 atoms): 93 s on 16 vCPUs (AMD EPYC)."]}